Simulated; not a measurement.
{"formula": "C10H4O4Pb", "space_group": "P-1", "property": "electric field gradients and quadrupole couplings", "method": {"name": "r²SCAN+rVV10", "program": "dft", "known_error": "In our tests on 74 crystals, 83 quadrupole couplings of various elements lay typically 10% from the measured ones, and within 25% four times in five, though small ones can be far off."}, "notes": ["The gradients are for atoms at rest. Vzz is the tensor's principal value of largest size. A coupling is the size of eQVzz/h, for the isotope's tabulated quadrupole moment Q (Stone, IAEA, INDC(NDS)-0833, 2021). A site's number counts its element's sites in the structure's order.", "Spin–orbit coupling is left out, which can move the gradients at and beside Pb. In our tests it moved some heavy elements' by next to nothing, and Bi's in Bi₂Se₃ by over half.", "We haven't compared a gradient at Pb1 and Pb2 with measurement, so the known error doesn't cover it.", "Our tests had no ²H. Where water or a CH₃, NH₃ or NH₄ group turns, a measured coupling is an average, and can be far smaller.", "The remaining notes are on the crystal's structure and ground state.", "The gap in r²SCAN+rVV10 is typically 20 to 30% too narrow, by our tests."], "caution": "Some of these results are doubtful; see the notes after them.", "structure": {"cell": {"a": 9.403, "b": 9.969, "c": 10.1, "alpha": 101.47, "beta": 91.79, "gamma": 108.52}, "sites": [["Pb", "2i", 0.0615, 0.4695, 0.1804], ["Pb", "2i", 0.2797, 0.901, 0.0485], ["H", "2i", 0.0004, 0.0392, 0.8233], ["H", "2i", 0.1717, 0.54, 0.5367], ["H", "2i", 0.1947, 0.2649, 0.5186], ["H", "2i", 0.2563, 0.8594, 0.5399], ["H", "2i", 0.2542, 0.3668, 0.9755], ["H", "2i", 0.442, 0.794, 0.2611], ["H", "2i", 0.518, 0.1403, 0.2693], ["H", "2i", 0.492, 0.3869, 0.293], ["C", "2i", 0.0202, 0.2775, 0.7245], ["C", "2i", 0.0632, 0.0453, 0.7354], ["C", "2i", 0.0856, 0.1615, 0.6724], ["C", "2i", 0.0875, 0.8083, 0.7493], ["C", "2i", 0.1222, 0.9358, 0.6857], ["C", "2i", 0.1745, 0.1724, 0.565], ["C", "2i", 0.2099, 0.9448, 0.5773], ["C", "2i", 0.241, 0.0662, 0.5194], ["C", "2i", 0.2539, 0.5545, 0.4652], ["C", "2i", 0.2996, 0.6139, 0.8866], ["C", "2i", 0.3369, 0.3815, 0.903], ["C", "2i", 0.3424, 0.0861, 0.4182], ["C", "2i", 0.3485, 0.5724, 0.386], ["C", "2i", 0.3657, 0.1512, 0.9351], ["C", "2i", 0.3723, 0.5016, 0.8447], ["C", "2i", 0.4071, 0.2776, 0.8689], ["C", "2i", 0.4339, 0.1116, 0.3372], ["C", "2i", 0.4548, 0.5885, 0.2883], ["C", "2i", 0.4784, 0.5184, 0.7509], ["C", "2i", 0.491, 0.7094, 0.2285], ["O", "2i", 0.0457, 0.3845, 0.6677], ["O", "2i", 0.0555, 0.731, 0.1746], ["O", "2i", 0.0696, 0.8266, 0.8754], ["O", "2i", 0.0701, 0.6853, 0.6758], ["O", "2i", 0.1778, 0.579, 0.9441], ["O", "2i", 0.2745, 0.1454, 0.0231], ["O", "2i", 0.3624, 0.7396, 0.8695], ["O", "2i", 0.4232, 0.0509, 0.8979]], "relaxed_in": "r²SCAN+rVV10", "starting_structure": "a measured one from the Crystallography Open Database"}, "values": {"sites": {"Pb1": {"Vzz_1e21_V_per_m2": -25.8, "asymmetry": 0.96}, "Pb2": {"Vzz_1e21_V_per_m2": -16.6, "asymmetry": 0.86}, "H1": {"Vzz_1e21_V_per_m2": 2.88, "asymmetry": 0.04, "isotope": "2H", "quadrupole_coupling_size_MHz": 0.199, "highest_NQR_line_MHz": 0.151}, "H2": {"Vzz_1e21_V_per_m2": 2.98, "asymmetry": 0.02, "isotope": "2H", "quadrupole_coupling_size_MHz": 0.206, "highest_NQR_line_MHz": 0.156}, "H3": {"Vzz_1e21_V_per_m2": 2.83, "asymmetry": 0.04, "isotope": "2H", "quadrupole_coupling_size_MHz": 0.195, "highest_NQR_line_MHz": 0.149}, "H4": {"Vzz_1e21_V_per_m2": 2.82, "asymmetry": 0.06, "isotope": "2H", "quadrupole_coupling_size_MHz": 0.195, "highest_NQR_line_MHz": 0.149}, "H5": {"Vzz_1e21_V_per_m2": 2.9, "asymmetry": 0.03, "isotope": "2H", "quadrupole_coupling_size_MHz": 0.2, "highest_NQR_line_MHz": 0.152}, "H6": {"Vzz_1e21_V_per_m2": 2.82, "asymmetry": 0.04, "isotope": "2H", "quadrupole_coupling_size_MHz": 0.195, "highest_NQR_line_MHz": 0.148}, "H7": {"Vzz_1e21_V_per_m2": 2.96, "asymmetry": 0.02, "isotope": "2H", "quadrupole_coupling_size_MHz": 0.205, "highest_NQR_line_MHz": 0.155}, "H8": {"Vzz_1e21_V_per_m2": 2.82, "asymmetry": 0.06, "isotope": "2H", "quadrupole_coupling_size_MHz": 0.195, "highest_NQR_line_MHz": 0.149}, "C1": {"Vzz_1e21_V_per_m2": 3.78, "asymmetry": 0.35}, "C2": {"Vzz_1e21_V_per_m2": 3.51, "asymmetry": 0.05}, "C3": {"Vzz_1e21_V_per_m2": 2.3, "asymmetry": 0.53}, "C4": {"Vzz_1e21_V_per_m2": 3.88, "asymmetry": 0.4}, "C5": {"Vzz_1e21_V_per_m2": 2.32, "asymmetry": 0.48}, "C6": {"Vzz_1e21_V_per_m2": 3.42, "asymmetry": 0.15}, "C7": {"Vzz_1e21_V_per_m2": 3.29, "asymmetry": 0.12}, "C8": {"Vzz_1e21_V_per_m2": -1.9, "asymmetry": 1.0}, "C9": {"Vzz_1e21_V_per_m2": -3.14, "asymmetry": 0.1}, "C10": {"Vzz_1e21_V_per_m2": 3.86, "asymmetry": 0.42}, "C11": {"Vzz_1e21_V_per_m2": 3.72, "asymmetry": 0.06}, "C12": {"Vzz_1e21_V_per_m2": -2.55, "asymmetry": 0.14}, "C13": {"Vzz_1e21_V_per_m2": -2.44, "asymmetry": 0.26}, "C14": {"Vzz_1e21_V_per_m2": 3.72, "asymmetry": 0.35}, "C15": {"Vzz_1e21_V_per_m2": 2.39, "asymmetry": 0.48}, "C16": {"Vzz_1e21_V_per_m2": 2.43, "asymmetry": 0.41}, "C17": {"Vzz_1e21_V_per_m2": -2.8, "asymmetry": 0.07}, "C18": {"Vzz_1e21_V_per_m2": -1.9, "asymmetry": 0.97}, "C19": {"Vzz_1e21_V_per_m2": 3.57, "asymmetry": 0.16}, "C20": {"Vzz_1e21_V_per_m2": 3.3, "asymmetry": 0.15}, "O1": {"Vzz_1e21_V_per_m2": -9.55, "asymmetry": 0.95, "Vzz_axis": "at 81° to its shortest bond (to C)", "isotope": "17O", "quadrupole_coupling_size_MHz": 5.91, "highest_NQR_line_MHz": 1.58}, "O2": {"Vzz_1e21_V_per_m2": -11.3, "asymmetry": 0.64, "Vzz_axis": "at 87° to its shortest bond (to C)", "isotope": "17O", "quadrupole_coupling_size_MHz": 7.02, "highest_NQR_line_MHz": 1.97}, "O3": {"Vzz_1e21_V_per_m2": -13.1, "asymmetry": 0.57, "Vzz_axis": "at 87° to its shortest bond (to C)", "isotope": "17O", "quadrupole_coupling_size_MHz": 8.1, "highest_NQR_line_MHz": 2.3}, "O4": {"Vzz_1e21_V_per_m2": -11.2, "asymmetry": 0.56, "Vzz_axis": "at 83° to its shortest bond (to C)", "isotope": "17O", "quadrupole_coupling_size_MHz": 6.95, "highest_NQR_line_MHz": 1.97}, "O5": {"Vzz_1e21_V_per_m2": -13.9, "asymmetry": 0.58, "Vzz_axis": "at 88° to its shortest bond (to C)", "isotope": "17O", "quadrupole_coupling_size_MHz": 8.59, "highest_NQR_line_MHz": 2.43}, "O6": {"Vzz_1e21_V_per_m2": -11.1, "asymmetry": 0.52, "Vzz_axis": "at 84° to its shortest bond (to C)", "isotope": "17O", "quadrupole_coupling_size_MHz": 6.85, "highest_NQR_line_MHz": 1.96}, "O7": {"Vzz_1e21_V_per_m2": -12.2, "asymmetry": 0.44, "Vzz_axis": "at 85° to its shortest bond (to C)", "isotope": "17O", "quadrupole_coupling_size_MHz": 7.57, "highest_NQR_line_MHz": 2.19}, "O8": {"Vzz_1e21_V_per_m2": -9.97, "asymmetry": 0.97, "Vzz_axis": "at 85° to its shortest bond (to C)", "isotope": "17O", "quadrupole_coupling_size_MHz": 6.17, "highest_NQR_line_MHz": 1.64}}}, "ground_state": {"method": "r²SCAN+rVV10", "program": "dft", "energy_above_hull_meV_per_atom": 287, "magnetic_order": "none"}, "notes_on_the_results": {"notes": ["By Löwdin's projections, O3's p orbital along the axis of Vzz holds 1.82 electrons, and the two across it 1.50 each on average; O5's p orbital along the axis of Vzz holds 1.84 electrons, and the two across it 1.51 each on average; O7's p orbital along the axis of Vzz holds 1.79 electrons, and the two across it 1.50 each on average. These counts move charge from anions to cations, so they compare only between sites with like neighbours, and to about 0.03 electron. In our tests such counts followed large changes of a gradient, but not always those of about 10%.", "Where the asymmetry is near 1, Vzz's sign and axis say little."]}, "run_times": {"this_property": ["r²SCAN+rVV10 single point with electric field gradients (76 atoms, 48 k-points): 47 s on 16 vCPUs (AMD EPYC).", "r²SCAN+rVV10 single point (76 atoms, 48 k-points): 73 s on 16 vCPUs (AMD EPYC).", "Together these used 32 vCPU-minutes."]}}